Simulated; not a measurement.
{"material": "amorphous Ga₆₅Al₂₉Sn₆ oxide", "nominal_atomic_percent": {"Al": 11.46, "Ga": 25.69, "O": 60.47, "Sn": 2.37}, "how_its_cells_were_made": "The learned potential PET-MAD-S 1.6 cooled 6 melts of about 100 atoms (starting temperature 3100 to 3800 K) at 67 to 210 K/ps, with its pressure corrected to DFT's, to 45% of their starting temperature, and then to 300 K in a few ps. VASP, in r²SCAN+rVV10 without spin, then relaxed each glass's atoms and volume at 0 K. Springs kept the hot anions from pairing. So fast a quench leaves more disorder than a real glass has, and the composition may really crystallise or unmix.", "cell": "Number 2 of 6. One cell's values scatter about the glass's.", "atoms_in_the_cell": {"Al": 11, "Ga": 25, "O": 60, "Sn": 3}, "structure": {"method": "A learned potential's quench, last relaxed in r²SCAN+rVV10 by our DFT code.", "cubic_cell_side_angstrom": 10.434, "positions_angstrom": {"Al": [[9.2, 6.38, 9.06], [0.6, 1.24, 6.18], [1.89, 6.75, 9.5], [8.18, 3.41, 7.95], [5.71, 3.23, 6.3], [7.94, 1.16, 5.61], [2.35, 5.2, 1.85], [10.31, 10.02, 4.16], [4.93, 8.69, 2.81], [4.42, 7.03, 0.9], [10.11, 8.87, 10.01]], "Ga": [[5.87, 1.43, 3.6], [9.13, 1.7, 2.43], [2.31, 9.88, 8.59], [1.93, 3.66, 10.08], [9.63, 4.83, 1.38], [4.52, 0.1, 0.53], [1.35, 0.62, 1.08], [4.47, 2.15, 8.91], [10.23, 7.44, 2.59], [5.38, 10.43, 6.95], [3.84, 7.78, 7.04], [0.01, 1.46, 8.94], [10.41, 4.22, 6.43], [7.25, 8.81, 4.84], [2.47, 3.83, 5.07], [2.27, 7.63, 3.99], [2.96, 4.68, 7.57], [7.7, 5.89, 6.41], [5.02, 6.48, 4.4], [7.57, 0.77, 9.66], [3.16, 0.02, 4.72], [3.62, 2.62, 2.36], [7.24, 6.21, 1.29], [5.75, 5.48, 8.83], [6.33, 3.11, 0.56]], "O": [[1.16, 0.58, 7.73], [7.86, 7.8, 6.23], [5.73, 1.34, 10.2], [6.6, 5.69, 4.76], [7.53, 2.5, 6.57], [3.42, 6.95, 5.35], [2.87, 6.44, 0.48], [5.06, 1.81, 7.19], [7.3, 6.56, 8.43], [7.06, 9.35, 10.19], [3.78, 0.29, 9.21], [7.99, 0.96, 1.23], [0.85, 2.1, 10.43], [2.88, 3.0, 8.57], [0.27, 7.09, 9.97], [0.9, 4.62, 0.98], [5.42, 8.61, 7.6], [4.39, 8.78, 1.03], [0.49, 8.36, 4.06], [3.1, 0.99, 1.48], [9.23, 5.06, 7.79], [8.54, 9.41, 3.64], [5.58, 8.26, 4.44], [6.5, 0.12, 5.33], [3.64, 9.79, 6.4], [9.52, 0.45, 5.61], [5.75, 6.3, 0.1], [9.21, 8.16, 8.61], [4.01, 3.98, 6.12], [1.38, 0.22, 4.96], [1.6, 5.1, 6.21], [7.88, 2.71, 9.57], [0.95, 2.8, 5.46], [4.2, 6.08, 7.95], [0.17, 0.59, 2.57], [6.0, 3.14, 4.55], [9.9, 2.62, 7.6], [1.31, 9.67, 10.26], [9.52, 8.62, 1.27], [2.44, 8.04, 8.31], [3.98, 1.51, 4.07], [5.36, 3.79, 9.56], [8.54, 5.53, 0.05], [7.93, 1.79, 3.88], [3.26, 9.1, 3.46], [6.6, 4.51, 7.31], [6.7, 7.76, 2.14], [6.92, 4.47, 1.91], [1.67, 5.13, 8.86], [5.43, 2.43, 2.06], [2.79, 4.08, 3.32], [4.31, 6.71, 2.69], [7.19, 0.11, 7.83], [3.25, 3.83, 0.95], [5.86, 10.24, 2.55], [8.9, 4.73, 5.33], [1.47, 6.49, 2.78], [8.95, 6.14, 2.57], [9.3, 3.49, 2.6], [9.39, 0.14, 9.57]], "Sn": [[7.67, 9.45, 1.71], [7.32, 8.57, 8.24], [7.65, 4.09, 3.82]]}}, "density": {"method": "The volume that VASP's r²SCAN+rVV10 gave after the learned potential's quench.", "known_error": "It was 4% from the measured density (root mean square) in 45 oxide glasses and dense films.", "g_per_cm3": 4.91}, "thermal_conductivity": {"method": "Calculated by the harmonic theory of Allen and Feldman, in r²SCAN+rVV10 without spin, by our plane-wave PAW DFT code. That relaxed the cell's atoms again at its volume, to 0.003 eV/Å, and found its force constants by perturbation theory, at 500 eV and Γ. They were interpolated to 4×4×4 wavevectors, with the long-ranged forces of the Born charges. A mode's diffusivity sums its couplings to the others by the heat flux, and we gave that sum's delta function a Gaussian's standard deviation of 1.3 meV, which is four spacings of the lower half of the modes. The modes have Bose–Einstein statistics, and the structure is frozen at every temperature. Anharmonicity, the long free paths of sound waves, any electrons' heat and a film's interfaces are left out.", "known_error": "It usually reads low, and it failed its check on films. For about 55 bulk oxide glasses at room temperature, it gave a median 0.8 of the measured value, and 0.65 to 1.1 for eight in ten. About a quarter of those were measured as diffusivities, which we multiplied by our own heat capacities. For 19 oxide and nitride films the median was 0.8 too, but that range was 0.5 to 1.6, and it predicted the changes between one laboratory's films no better than assuming none. In–Zn and In–Ga–Zn oxides read 0.45 to 0.75, and no oxide of Hf or Zr could be checked. Other temperatures are nearly unchecked, and the cold values can be much lower still, as Si₃N₄'s was at 100 K.", "at_300_k_w_per_m_k": 0.947, "along_x_y_and_z_at_300_k_w_per_m_k": [0.927, 1.01, 0.903], "by_temperature_w_per_m_k": {"100 K": 0.455, "150 K": 0.646, "200 K": 0.781, "250 K": 0.878, "300 K": 0.947, "400 K": 1.03, "500 K": 1.08, "600 K": 1.11}}, "dielectric_response": {"method": "Perturbation theory in r²SCAN+rVV10 by our DFT code, on a shifted 2×2×2 mesh, with the ions' part from the harmonic modes at Γ. One soft mode can dominate that part in a cell.", "known_error": "These weren't themselves checked against measurements. In 356 oxide cells both constants were a median 2% above those of a method in VASP, whose static constant erred by about 25% against measured oxides. That one was 1.6 to 1.8 times too high for five of nine films with much La or Zr, and only 0.4 to 0.6 of the four highest measured constants, those of Nb₂O₅, SrTa₂O₆, LaLuO₃ and a bismuth borate.", "electronic_dielectric_constant": 3.44, "static_dielectric_constant": 11.1, "mean_born_charges_e": {"Al": 2.9, "Ga": 2.94, "O": -1.95, "Sn": 3.96}}, "notes_on_the_results": {"remarks": ["1 of the 6 melts showed Bragg peaks at first, and ended amorphous only when cooled again, faster."]}, "run_times": ["r²SCAN+rVV10 relaxation, perturbation theory with a field and Allen–Feldman sums in our DFT code (99 atoms): 374 s on 16 vCPUs (AMD EPYC)."]}